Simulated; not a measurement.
{"formula": "PdCl2", "space_group": "P2_1/c", "property": "spin–orbit splittings at the band edges", "method": {"name": "r²SCAN with spin–orbit coupling", "program": "dft", "known_error": "In our tests on 11 semiconductors with no atom heavier than tellurium, r²SCAN's split-off energies were typically 5% under the measured ones (in Carrier and Wei, arXiv:cond-mat/0403409), while its gaps are usually too narrow, and its spin splittings have had only one test against measurement (Sakano et al., arXiv:1205.3005)."}, "notes": ["The bands, and so the gap, were made self-consistent with spin–orbit coupling, with no atom moved.", "The crystal has an inversion, which with time reversal keeps every level twofold, so no band's spins are split.", "Coordinates of k are in the reciprocal axes of the conventional cell."], "caution": "The crystal's structure or ground state is in some doubt; see the notes after the results.", "structure": {"cell": {"a": 5.518, "b": 3.83, "c": 6.456, "beta": 107.63}, "sites": [["Pd", "2a", 0, 0, 0], ["Cl", "4e", 0.2575, 0.243, 0.8145]], "relaxed_in": "r²SCAN+rVV10", "starting_structure": "a calculated one from the Materials Project"}, "values": {"r²SCAN_gap_without_the_coupling_eV": 0.79, "r²SCAN_gap_with_the_coupling_eV": 0.78, "valence_top_at": "zone-boundary point k = (0.5, 0, 0)", "conduction_bottom_at": "near k = (0.36, 0, −0.39)", "valence_spin_splitting_meV": 0, "valence_spin_splitting_coefficient_α_eV_Å": 0, "conduction_spin_splitting_meV": 0, "conduction_spin_splitting_coefficient_α_eV_Å": 0}, "ground_state": {"method": "r²SCAN+rVV10", "program": "dft", "energy_above_hull_meV_per_atom": 0, "magnetic_order": "none"}, "notes_on_the_results": {"notes": ["Without the coupling, neither edge is a threefold level that lies clear of the other bands, so no split-off energy is given.", "The remaining notes are on the crystal's structure and ground state.", "In our tests on compounds of Rh, Ir, Pd, Pt or Au with oxygen or a halogen, so narrow a gap in r²SCAN+rVV10 was typically 45 to 65% narrower than HSE06's, which may itself be too wide."]}, "run_times": {"this_property": ["r²SCAN single point, 2 runs (6 atoms): 5 s (72 k-points) and 10 s (294 k-points) on 4 vCPUs (AMD EPYC).", "r²SCAN single point with band energies (6 atoms, 160 k-points, bands at 274 k-points): 7 s on 16 vCPUs (AMD EPYC).", "r²SCAN single point with band energies, 2 runs (6 atoms, 160 k-points): 9 s (bands at 22 k-points) and 10 s (bands at 38 k-points) on 4 vCPUs (AMD EPYC).", "r²SCAN+SOC single point with band energies (6 atoms, 120 k-points, with a search for the band edges over many further k-points): 10 s on 16 vCPUs (AMD EPYC).", "Together these used 6.8 vCPU-minutes."]}}